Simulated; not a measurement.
{"step": "C2H5* → CH3CH* + H*", "face": "CoSi(100)", "about": "Part of a network of reactions for the thermal atomic layer deposition of CoSi on itself. The slab was cut from the crystal at rev-vdW-DF2's lattice (a = 4.419 Å), and is 7.5 Å thick, with its lowest 50% of atoms held and Co and Si outermost. In rev-vdW-DF2 it had the lowest surface energy, by only 1 to 3%, of 29 endings of 6 low-index faces that aren't polar, each in its smallest cell, at chemical potentials midway between those of the film's equilibria with its two neighbouring solids. In rev-vdW-DF2's tests of this slab with Cl, CO and an adatom, a finer k-mesh than the energies' moved an energy of adsorption by up to 0.008 eV (0.5%), a wider cell (where the site was the same) by 0.005 eV (0.3%), and more held layers by 0.01 eV (0.7%), where the percentages are of those energies' mean size. The clean slab has no moment in rev-vdW-DF2, but r²SCAN+rVV10 has a magnetic state that is 20 meV an atom lower, which isn't used.", "method": "Plane-wave PAW DFT in our DFT code. rev-vdW-DF2 made the structures and vibrations, from starts that learned potentials proposed, and r²SCAN+rVV10, optB88-vdW and RPBE are single points on those structures. optB88-vdW is close kin to rev-vdW-DF2, so their agreement shows little, and RPBE has no dispersion, so it binds large fragments too weakly. A star marks what is adsorbed. Each fragment is alone in its cell on a clean face, where a film that grows is crowded and rough. Energies are electronic, with no zero-point energy unless they say so. The slab is Co48Si48, with its lowest 48 atoms held, in a cell of 1.17 nm² by 25 Å, with a dipole correction. Its k-mesh is 2×2 shifted for structures and 3×3 for energies, which are extrapolated from a Gaussian smearing of 0.2 eV. Each energy had a search for lower electronic states. rev-vdW-DF2's also tested for a magnet, and the other methods have spin only where it found one. Wavenumbers are with the slab held still, so by the reduced mass the stretch of a bond to one of its atoms is too low, by up to about half where that atom is much the lighter. Reactants and products are each at their lowest found, and apart, from runs that aren't among those timed here. Atoms count as bonded within 1.22 times the sum of their covalent radii plus 0.1 Å, and hollows of different stacking aren't told apart.", "search": "The learned potential PET-MAD began 18 scans and 40 guesses with the bonds half made, and refined the lowest, which it also tried at 24 other places. Another learned potential climbed from 32 copies of the lowest tops. DFT tried 4 of the lowest paths, and a lower one may exist. Moves between sites and conformers are taken to be faster than the step. One calculator jumped between all these structures, which is the likely cause of any warning on its trajectory's energy.", "known_errors": ["Against 15 barriers of small molecules on Ru, Rh, Ir and NiAl, derived from measurements (three are those of functionals that match molecular beams, one of them RPBE), the mean absolute error was 0.41 eV (46% of the mean size) in rev-vdW-DF2, 0.50 (55%) in r²SCAN+rVV10, 0.35 (39%) in optB88-vdW and 0.16 (18%) in RPBE. On average rev-vdW-DF2 put the 7 from the gas 0.56 eV (77%) too low, the 5 splittings on the surface 0.29 eV (31%) too low and the 3 recombinations 0.28 eV (22%) too high. In rev-vdW-DF2, 29 differences between them of over 0.2 eV (0.87 on average) were 58% off, and 86% had the right sign. So rev-vdW-DF2 missed our pass mark (0.2 eV and 25%, with differences under 50% off and 85% right in sign). RPBE met it. Trends between faces are barely tested. No measured case had a halogen, a precursor or a large ligand, or was on Mo or a silicide.", "A random 162 steps were searched again on PET-MAD alone, about three times as hard and from another seed. In rev-vdW-DF2 its top was over 0.1 eV lower (about 14% of a typical barrier) in 24, and that much higher in 11. Only 10 of the lower ones were converged saddles that lead to the products, and those were at most 0.5 eV lower.", "As a test of the program alone, VASP made r²SCAN+rVV10 single points on the same structures for 1099 steps of smaller fragments without spin. Its barriers differed from our DFT code's by a mean 0.004 eV (0.6% of their mean size), and by at most 0.03."], "outcome": "The top is a saddle that was converged on DFT's forces, with a negative curvature along its mode. DFT relaxations from its two sides gave the structures before and after it. Those could stop at 0.05 eV/Å, so either may be a shelf and no true minimum.", "top_above_the_reactants_eV": {"rev-vdW-DF2": 0.48, "r²SCAN+rVV10": 0.51, "optB88-vdW": 0.5, "RPBE": 0.55, "range": "0.07 eV, 14% of their mean size (0.03 eV without RPBE)"}, "reaction_energy_eV": {"rev-vdW-DF2": 0.31, "r²SCAN+rVV10": 0.25, "optB88-vdW": 0.38, "RPBE": 0.46, "range": "0.21 eV, 60% of their mean size (0.13 eV without RPBE)", "signs": "agree"}, "rates": {"about": "By transition-state theory, at kT/h over the highest in free energy of the top and the two sides, with no tunnelling, diffusion or count of equivalent paths. Where two fragments meet, a constant is per site, and is to be multiplied by both coverages. The adsorbate's atoms vibrate harmonically on a rigid slab, with imaginary modes and those under 50 cm⁻¹ raised to that, which understates the entropy of what is loosely bound.", "°C": [200, 300, 400], "forward": {"rev-vdW-DF2_zero_point_change_to_the_top_eV": -0.12, "rev-vdW-DF2_prefactor_over_the_top_at_300_°C_per_s": "5.6e+12", "log10_rate_constant_per_s": {"rev-vdW-DF2": [8.8, 9.6, 10.1], "r²SCAN+rVV10": [8.6, 9.3, 9.9], "optB88-vdW": [8.6, 9.4, 9.9], "RPBE": [8.1, 9.0, 9.6], "range": [0.7, 0.6, 0.5], "range_without_RPBE": [0.2, 0.3, 0.2]}}, "backward": {"rev-vdW-DF2_zero_point_change_to_the_top_eV": 0.01, "rev-vdW-DF2_prefactor_over_the_top_at_300_°C_per_s": "3.0e+13", "log10_rate_constant_per_s": {"rev-vdW-DF2": [11.5, 11.9, 12.2], "r²SCAN+rVV10": [10.5, 11.1, 11.5], "optB88-vdW": [12.0, 12.3, 12.5], "RPBE": [12.4, 12.7, 12.9], "range": [1.9, 1.6, 1.4], "range_without_RPBE": [1.5, 1.2, 1.0]}}}, "in_rev-vdW-DF2": {"apart": {"C2H5*": "C to 1 Si; H to 1 Co", "CH3CH*": "C to 1 Co and 1 Si; C to 1 Co; H to 1 Co", "H*": "H to 1 Co and 1 Si"}, "along_the_path": {"before": {"eV_against_the_top_on_the_structures_mesh": -0.48, "parting_C1–H3_Å": 1.16, "bonded": "C to 1 Co and 1 Si; H to 1 Co"}, "top": {"eV_against_the_top_on_the_structures_mesh": 0.0, "parting_C1–H3_Å": 1.83, "bonded": "C to 1 Co and 1 Si; H to 1 Co"}, "after": {"eV_against_the_top_on_the_structures_mesh": -0.01, "parting_C1–H3_Å": 2.11, "bonded": "C to 1 Co and 1 Si; H to 1 Co"}}, "at_the_top": {"bonds_to_the_slab_Å": {"C1–Si(s)": [1.88], "C1–Co(s)": [2.09], "H3–Co(s)": [1.48]}, "own_bonds_Å": {"C1–H2": 1.1, "C1–C4": 1.51, "C4–H5": 1.1, "C4–H6": 1.1, "C4–H7": 1.1}, "bader_charge_e": -0.83, "bader_charges_e": {"C1": -0.8, "H2": 0.03, "H3": -0.09, "C4": 0.04, "H5": -0.01, "H6": 0.0, "H7": 0.0}, "work_function_eV": {"clean": 4.79, "with_it": 4.61}, "d_band_centre_of_the_bonded_atoms_when_clean_eV": -1.05, "largest_move_of_a_slab_atom_Å": 0.14, "wavenumbers_cm-1": "418i 108 148 187 296 339 453 540 914 946 999 1044 1222 1350 1413 1420 1981 2888 2946 2971 2976", "structure_Å": "C1 0.00 0.00 1.64; H2 0.87 0.35 2.21; H3 -0.47 1.76 1.47; C4 -1.10 -0.49 2.56; H5 -1.95 -0.92 2.00; H6 -1.51 0.33 3.18; H7 -0.72 -1.27 3.24; Si(s) 0.62 -0.91 0.12; Co(s) -0.44 1.30 0.07"}}, "run_times": ["a search for a fragment's poses with the learned potential PET-MAD (103 atoms): 315 s on 16 vCPUs (AMD EPYC).", "a search for a step's saddles with the learned potential PET-MAD (103 atoms): 2,653 s on 16 vCPUs (AMD EPYC).", "rev-vdW-DF2 search for a saddle and its ends in our DFT code, with the learned potential PET-MAD choosing the steps, 2 runs (103 atoms): 431 to 782 s each on 16 vCPUs (AMD EPYC).", "rev-vdW-DF2 relaxation of a slab in our DFT code (96 atoms): 26 s on 16 vCPUs (AMD EPYC).", "rev-vdW-DF2 single point on a slab in our DFT code, with a search for lower electronic states, 3 runs (96 to 103 atoms): 18 to 718 s each on 16 vCPUs (AMD EPYC).", "r²SCAN+rVV10 single point on a slab in our DFT code, with a search for lower electronic states, 2 runs (96 to 103 atoms): 173 to 265 s each on 16 vCPUs (AMD EPYC).", "optB88-vdW single point on a slab in our DFT code, with a search for lower electronic states, 2 runs (96 to 103 atoms): 42 to 76 s each on 16 vCPUs (AMD EPYC).", "RPBE single point on a slab in our DFT code, with a search for lower electronic states, 2 runs (96 to 103 atoms): 36 to 55 s each on 16 vCPUs (AMD EPYC).", "searches for saddles and their ends with a learned potential, and not DFT (103 atoms): 20 s on one shared H100.", "rev-vdW-DF2 force constants of an adsorbate by finite differences in our DFT code, 2 runs (103 atoms): 420 to 564 s each on 16 vCPUs (AMD EPYC)."]}